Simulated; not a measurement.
{"formula": "Sc11Ir4Sn9", "space_group": "Cmmm", "property": "electric field gradients and quadrupole couplings", "method": {"name": "r²SCAN", "program": "dft", "known_error": "These runs use the DFT code's usual PAW data, as the ground state did."}, "notes": ["The gradients are for atoms at rest. Vzz is the tensor's principal value of largest size. A coupling is the size of eQVzz/h, for the isotope's tabulated quadrupole moment Q (Stone, IAEA, INDC(NDS)-0833, 2021). A site's number counts its element's sites in the structure's order.", "Spin–orbit coupling is left out, which can move the gradients at and beside Ir and Sn. In our tests it moved some heavy elements' by next to nothing, and Bi's in Bi₂Se₃ by over half.", "The gradients are those of the magnetic state, whose order, uneven filling of the orbitals or slight distortion can give a site a gradient or an asymmetry that the structure's symmetry forbids. Where it makes a site's atoms differ, the largest is given. An NQR line leaves out the hyperfine field of that order, which would split it.", "The remaining notes are on the crystal's structure and ground state.", "r²SCAN can give a metal moments that are too large, or that the real one lacks, and can choose the wrong order."], "caution": "Some of these results are doubtful; see the notes after them.", "structure": {"cell": {"a": 13.94, "b": 21.069, "c": 3.397}, "sites": [["Sc", "2a", 0, 0, 0], ["Sc", "4g", 0.3137, 0, 0], ["Sc", "4i", 0, 0.1553, 0], ["Sc", "4i", 0, 0.3763, 0], ["Sc", "8p", 0.2413, 0.1721, 0], ["Ir", "8q", 0.1562, 0.3967, 0.5], ["Sn", "2c", 0.5, 0, 0.5], ["Sn", "8q", 0.108, 0.2626, 0.5], ["Sn", "8q", 0.1451, 0.0736, 0.5]], "relaxed_in": "r²SCAN", "starting_structure": "a calculated one from the Alexandria database"}, "values": {"sites": {"Sc1": {"Vzz_1e21_V_per_m2": 1.34, "asymmetry": 0.85, "isotope": "45Sc", "quadrupole_coupling_size_MHz": 7.14, "highest_NQR_line_MHz": 1.41}, "Sc2": {"Vzz_1e21_V_per_m2": 6.07, "asymmetry": 0.39, "isotope": "45Sc", "quadrupole_coupling_size_MHz": 32.3, "highest_NQR_line_MHz": 6.81}, "Sc3": {"Vzz_1e21_V_per_m2": -0.97, "asymmetry": 0.48, "isotope": "45Sc", "quadrupole_coupling_size_MHz": 5.18, "highest_NQR_line_MHz": 1.08}, "Sc4": {"Vzz_1e21_V_per_m2": 6.07, "asymmetry": 0.44, "isotope": "45Sc", "quadrupole_coupling_size_MHz": 32.3, "highest_NQR_line_MHz": 6.79}, "Sc5": {"Vzz_1e21_V_per_m2": 2.6, "asymmetry": 0.31, "isotope": "45Sc", "quadrupole_coupling_size_MHz": 13.8, "highest_NQR_line_MHz": 2.93}, "Ir": {"Vzz_1e21_V_per_m2": 24.7, "asymmetry": 0.5, "Vzz_axis": "along c", "isotope": "191Ir", "quadrupole_coupling_size_MHz": 488, "highest_NQR_line_MHz": 254}, "Sn1": {"Vzz_1e21_V_per_m2": 7.13, "asymmetry": 0.14}, "Sn2": {"Vzz_1e21_V_per_m2": -10.3, "asymmetry": 0.64}, "Sn3": {"Vzz_1e21_V_per_m2": -13.4, "asymmetry": 0.36}}}, "ground_state": {"method": "r²SCAN", "program": "dft", "energy_above_hull_meV_per_atom": 42, "magnetic_order": "antiferromagnetic", "kind_of_order_is_decided_in_this_method": false}, "notes_on_the_results": {"notes": ["At Ir, a coarser mesh of k-points changes the gradient by 5%.", "By Löwdin's projections in the DFT code, Ir's d orbitals hold 8.17 electrons, and dxy + dx²−y² − (dxz + dyz)/2 − dz² is +0.03, with z along the axis of Vzz. These counts move charge from anions to cations, so they compare only between sites with like neighbours, and to about 0.03 electron. A positive imbalance makes Vzz more positive, but uneven p orbitals, which aren't counted, often outweigh it.", "The gradient at Ir is less sure than the known error says.", "At Sc1, Sc2, Sc3, Sc4, Sc5, Sn1, Sn2 and Sn3, a coarser mesh of k-points may change the gradient by up to a quarter, or by 0.04 × 10²¹ V/m² where it is small.", "Where the asymmetry is near 1, Vzz's sign and axis say little.", "The remaining notes are on the crystal's structure and ground state.", "The magnetic order is undecided, since the lowest states are too close to rank with confidence."]}, "run_times": {"this_property": ["r²SCAN single point with electric field gradients (48 atoms, 108 k-points, spin-polarised): 2.3 min on 16 vCPUs (AMD EPYC).", "r²SCAN single point with electric field gradients on a coarser k-mesh as a check (48 atoms, 48 k-points, spin-polarised): 3.2 min on 16 vCPUs (Intel Xeon).", "r²SCAN single point (48 atoms, 96 k-points, spin-polarised): 3.1 min on 16 vCPUs (AMD EPYC).", "Together these used 2.3 vCPU-hours."]}}